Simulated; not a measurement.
{"formula": "V6Mo5Co", "space_group": "Immm", "property": "electric field gradients and quadrupole couplings", "method": {"name": "r²SCAN", "program": "dft", "known_error": "In our tests on 74 crystals, none a known magnet or with a U, 83 quadrupole couplings lay typically 10% from the measured ones, but small ones can be far off, and in four salts with nearly degenerate d orbitals Fe's Mössbauer splittings were mostly 1.6 to 3 times too large."}, "notes": ["The gradients are for atoms at rest. Vzz is the tensor's principal value of largest size. A coupling is the size of eQVzz/h, for the isotope's tabulated quadrupole moment Q (Stone, IAEA, INDC(NDS)-0833, 2021). A site's number counts its element's sites in the structure's order.", "The gradients are those of the magnetic state, whose order, uneven filling of the orbitals or slight distortion can give a site a gradient or an asymmetry that the structure's symmetry forbids. Where it makes a site's atoms differ, the largest is given. An NQR line leaves out the hyperfine field of that order, which would split it.", "The remaining notes are on the crystal's structure and ground state.", "r²SCAN puts the magnetic metals Cr, Fe and Co too low in energy beside many of their compounds, so one that has been made can seem unstable, most of all where that element is among its competing phases.", "r²SCAN can give a metal moments that are too large, or that the real one lacks, and can choose the wrong order."], "caution": "Some of these results are doubtful; see the notes after them.", "structure": {"cell": {"a": 4.28, "b": 6.056, "c": 12.872}, "sites": [["V", "4g", 0, 0.2504, 0], ["V", "8l", 0, 0.2501, 0.3343], ["Mo", "2b", 0, 0.5, 0.5], ["Mo", "4i", 0, 0, 0.1674], ["Mo", "4j", 0.5, 0, 0.3379], ["Co", "2c", 0.5, 0.5, 0]], "relaxed_in": "r²SCAN", "starting_structure": "a guess, made by putting other elements into a known structure and scaling its cell"}, "values": {"sites": {"V1": {"Vzz_1e21_V_per_m2": 0.93, "asymmetry": 0.59, "Vzz_axis": "along a", "isotope": "51V", "quadrupole_coupling_size_MHz": 1.16, "highest_NQR_line_MHz": 0.24}, "V2": {"Vzz_1e21_V_per_m2": 0.82, "asymmetry": 0.4, "Vzz_axis": "along its bonds to Co and Mo", "isotope": "51V", "quadrupole_coupling_size_MHz": 1.03, "highest_NQR_line_MHz": 0.218}, "Mo1": {"Vzz_1e21_V_per_m2": 7.76, "asymmetry": 0.21, "isotope": "95Mo", "quadrupole_coupling_size_MHz": 4.13, "highest_NQR_line_MHz": 1.23}, "Mo2": {"Vzz_1e21_V_per_m2": 0.47, "asymmetry": 0.29, "isotope": "95Mo", "quadrupole_coupling_size_MHz": 0.253, "highest_NQR_line_MHz": 0.075}, "Mo3": {"Vzz_1e21_V_per_m2": -4.08, "asymmetry": 0.03, "isotope": "95Mo", "quadrupole_coupling_size_MHz": 2.17, "highest_NQR_line_MHz": 0.651}, "Co": {"Vzz_1e21_V_per_m2": 0.55, "asymmetry": 0.1, "isotope": "59Co", "quadrupole_coupling_size_MHz": 5.55, "highest_NQR_line_MHz": 1.19}}}, "ground_state": {"method": "r²SCAN", "program": "dft", "energy_above_hull_meV_per_atom": 30, "magnetic_order": "ferromagnetic"}, "notes_on_the_results": {"notes": ["At V1, a coarser mesh of k-points changes the gradient by 6%.", "At V2, a coarser mesh of k-points changes the gradient by 7%.", "By Löwdin's projections, V1's d orbitals hold 3.91 electrons, and dxy + dx²−y² − (dxz + dyz)/2 − dz² is +0.12, with z along the axis of Vzz; V2's d orbitals hold 3.91 electrons, and dxy + dx²−y² − (dxz + dyz)/2 − dz² is +0.11, with z along the axis of Vzz. These counts move charge from anions to cations, so they compare only between sites with like neighbours, and to about 0.03 electron. A positive imbalance makes Vzz more positive, but uneven p orbitals, which aren't counted, often outweigh it.", "At Mo1, Mo2, Mo3 and Co, a coarser mesh of k-points may change the gradient by up to a quarter, or by 0.04 × 10²¹ V/m² where it is small."]}, "run_times": {"this_property": ["r²SCAN single point with electric field gradients, 2 runs (12 atoms, spin-polarised): 54 s (540 k-points) and 74 s (1,125 k-points) on 16 vCPUs (AMD EPYC).", "r²SCAN single point (12 atoms, 576 k-points, spin-polarised): 67 s on 16 vCPUs (AMD EPYC).", "Together these used 52 vCPU-minutes."]}}